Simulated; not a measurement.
{"formula": "NaTl2NpS4", "space_group": "P2/m", "property": "band gap", "method": {"name": "HSE06, without phonons or spin–orbit coupling", "program": "dft", "known_error": "We have no test on such magnets, and in our tests on four magnetic dioxides of actinides HSE06 missed the measured gap by 0.3 eV on average."}, "notes": ["The least direct gap is taken within one spin.", "Spin–orbit coupling, which is left out, splits a partly filled f shell, and may change this gap markedly.", "Coordinates of k are in the reciprocal axes of the conventional cell.", "The remaining notes are on the crystal's structure and ground state.", "A partly filled 5f shell has several states in r²SCAN, and a calculation can end in one that is up to 0.1 eV per atom above the lowest, with another gap and another ranking of the magnetic orders.", "The ground state's moments on neptunium are the spins alone, without the orbital moments that spin–orbit coupling brings. The real moments on neptunium, and their order, may be quite different, or they may vanish.", "r²SCAN puts the filled 5f levels of neptunium too high and the empty ones too low, so the real gap may be much wider than r²SCAN's.", "r²SCAN+rVV10 can choose the wrong magnetic order, or give one to a crystal that really has none."], "caution": "The crystal's structure or ground state is in some doubt; see the notes after the results.", "structure": {"cell": {"a": 6.876, "b": 4.04, "c": 7.627, "beta": 106.96}, "sites": [["Na", "1a", 0, 0, 0], ["Tl", "1f", 0, 0.5, 0.5], ["Tl", "1g", 0.5, 0, 0.5], ["Np", "1e", 0.5, 0.5, 0], ["S", "2m", 0.2827, 0, 0.7993], ["S", "2n", 0.2696, 0.5, 0.2026]], "relaxed_in": "r²SCAN+rVV10", "starting_structure": "a calculated one from the Alexandria database"}, "values": {"band_gap_eV": 0.46, "gap_type": "between opposite spins", "valence_top_at": "zone-boundary point k = (0, 0, 0.5)", "conduction_bottom_at": "zone-boundary point k = (0, 0.5, 0)", "least_direct_gap_eV": 0.73, "least_direct_gap_at": "zone-boundary point k = (0, 0.5, 0)", "band_gap_with_spin_orbit_eV": null}, "ground_state": {"method": "r²SCAN+rVV10", "program": "dft", "energy_above_hull_meV_per_atom": 75, "band_gap_eV": 0.34, "band_gap_with_spin_orbit_eV": 0.25, "magnetic_order": "ferromagnetic", "kind_of_order_is_decided_in_this_method": false}, "notes_on_the_results": {"notes": ["The valence top is in the minority spin, and the conduction bottom in the other.", "HSE06 with spin–orbit coupling isn't set up here for magnets. The change that the coupling makes in r²SCAN+rVV10 would leave a gap of 0.37 eV, but what it does to this partly filled shell there needn't hold in HSE06.", "The remaining notes are on the crystal's structure and ground state.", "The magnetic order is undecided, since the states that were compared may fill their orbitals differently."]}, "run_times": {"this_property": ["HSE06 single point with band energies, with its SCF unconverged (8 atoms, 45 k-points, bands at 9 k-points, spin-polarised): 42 s on 16 vCPUs (Intel Xeon).", "HSE06 single point with band energies, 2 runs (8 atoms, 45 k-points, bands at 9 k-points, spin-polarised): 5.6 to 9.4 min each on 16 vCPUs (Intel Xeon).", "PBEsol+U single point, 2 runs (8 atoms, 12 k-points, spin-polarised): 8 to 52 s each on 4 vCPUs (Intel Xeon).", "PBEsol+U search for the lowest filling of the orbitals (8 atoms, 12 k-points, spin-polarised, light settings): 59 s on 4 vCPUs (Intel Xeon).", "Together these used 4.3 vCPU-hours."]}}